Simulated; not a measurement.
{"formula": "Ta2PtSe4S2", "space_group": "C2/m", "property": "Bader charges", "method": {"name": "r²SCAN+rVV10, with Bader's analysis of the density", "program": "our DFT code", "known_error": "In our tests on over 100 crystals, our DFT code's and VASP's mean charges of an element differed by 0.01 e in the median, and by about 0.3 e at most, in perchlorates, where our DFT code's match a calculation with all the electrons."}, "notes": ["Sites are numbered by element in the order of the structure's list, and are given only where an element's atoms differ by 0.05 e or more.", "A Bader charge is not an oxidation state: in a salt it's usually smaller, and in an alloy it also counts how the atoms share the space.", "Our own script averages the atoms' charges, and gives any maximum of the density on a bond between two like atoms of a non-metal or metalloid to those atoms.", "Electrons between the atoms, as in an electride, count as an atom's unless the density has a maximum there.", "The values leave out spin–orbit coupling."], "structure": {"cell": {"a": 12.41, "b": 3.339, "c": 10.179, "beta": 115.07}, "sites": [["Pt", "2a", 0, 0, 0], ["Ta", "4i", 0.3242, 0, 0.7145], ["Se", "4i", 0.0021, 0, 0.2427], ["Se", "4i", 0.3391, 0, 0.4536], ["S", "4i", 0.2065, 0, 0.1249]], "relaxed_in": "r²SCAN+rVV10", "starting_structure": "a calculated one from the Open Quantum Materials Database"}, "values": {"mean_charges_e": {"Pt": 0.05, "Ta": 1.89, "Se": -0.6, "S": -0.71}, "charges_of_unlike_sites_e": {"Se1": -0.5, "Se2": -0.7}, "mean_basin_volumes_Å3": {"Pt": 19.8, "Ta": 12.6, "Se": 25.2, "S": 22.7}}, "ground_state": {"method": "r²SCAN+rVV10", "program": "our DFT code", "energy_above_hull_meV_per_atom": 13, "magnetic_order": "none"}, "run_times": {"this_property": ["Our DFT code, r²SCAN+rVV10 single point with Bader charges (9 atoms, 480 k-points): 17 s on 16 vCPUs (AMD EPYC)."]}}